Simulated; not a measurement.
{"formula": "AlAs", "space_group": "F-43m", "property": "the elastic constants, and the bulk, shear and Young's moduli", "method": {"name": "small strains, starting from the crystal as relaxed in r²SCAN+rVV10", "program": "our DFT code", "run_in": "r²SCAN+rVV10", "as_run": ["Our DFT code strained the relaxed crystal, in r²SCAN+rVV10."], "in_general": "The cell is strained slightly along each independent direction, its atoms are relaxed, and the elastic constants are read from the stresses, in the ground state's own method and magnetic order. The moduli are Hill's means for a dense polycrystal at 0 K. They say how a perfect crystal gives at first, and nothing of when it yields or breaks. Our DFT code, VASP or ABINIT gives the forces and stresses, and our own scripts fit the constants to them. Outside our DFT code they also relax the atoms, and they correct VASP's stress for its cutoff."}, "notes": ["Our DFT code strained the relaxed crystal, in r²SCAN+rVV10."], "values": {"bulk_modulus_in_GPa": 78, "shear_modulus_in_GPa": 45, "Young's_modulus_in_GPa": 112}, "structure": {"cell": {"a": 5.665}, "sites": [["Al", "4a", 0, 0, 0], ["As", "4c", 0.25, 0.25, 0.25]], "relaxed_in": "r²SCAN+rVV10", "starting_structure": "a measured one from the Crystallography Open Database"}, "notes_on_the_results": {"notes": ["Elastic constants in GPa (atoms relaxed under strains of about 1%): C₁₁ = 118, C₁₂ = 57.4, C₄₄ = 58.2.", "A polycrystal, by Hill's mean: bulk modulus 77.5 GPa, shear modulus 44.7 GPa, Young's modulus 112 GPa, Poisson's ratio 0.26."]}, "run_times": {"this_calculation": ["Our DFT code, r²SCAN+rVV10 relaxation in a fixed cell for the elastic constants, 2 runs (2 atoms, 7×7×7 k-mesh, 3 steps): 9 to 10 s each on 4 vCPUs (Intel Xeon)."]}}